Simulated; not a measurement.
{"material": "rutile TiO₂ with 2 Al for Ti and 1 O vacancy in 8 formula units, in the lowest arrangement found, as a (101) film at 0% biaxial strain", "wanted": "its permittivity, soft modes and gap, as a capacitor's dielectric", "series": ["rutile TiO₂ with n times 2 Al for Ti and 1 O vacancy, in the lowest arrangement found, as a (101) film at 0% biaxial strain: the share changes", "rutile TiO₂ with 2 Al for Ti and 1 O vacancy in 8 formula units, in the lowest arrangement found, as a (hkl) film at 0% biaxial strain: the film's plane changes", "rutile TiO₂ with 2 Al for Ti and 1 O vacancy in 8 formula units, in the lowest arrangement found, as a (101) film under biaxial strain: the strain changes"], "method": "Plane-wave PAW DFT in VASP 6.6.1 (a patched build, r10), at 0 K and without spin, in a neutral periodic cell, Ti₆Al₂O₁₅. It has a cutoff of 600 eV, mostly the GW potentials, a correction for Pulay stress, and 16 k-points, moved a quarter of a step off Γ. The learned potential PET-MAD relaxed all 16 distinct arrangements of the added and missing atoms, and the film keeps the stress-free cell's. It then searched for distortions from 33 shaken starts, and PBEsol relaxed its lowest 2 minima and went on from the lowest. The arrangements had two searches, of which the second and longer favoured symmetric ones, and replaced the first only if PBEsol put it 3 meV per formula unit lower. As the cell repeats, its added Al atoms form endless sheets of sites under 4.7 Å apart. Each functional relaxed the atoms and the lattice itself, and went on downhill wherever a vibration at Γ was unstable, alone or with a strain, whose stiffness was taken from the learned potential. So only distortions with this cell's period were tried. The film is a bulk cell with no surfaces, which can stretch and shear out of its plane. Its strain is counted from the stress-free cell's lattice in the same functional, with the shear that its dopants' order gives it, and is positive in tension. Force constants are by central differences: along all 66 directions in PBEsol, and along the soft and polar ones (9 in r²SCAN+rVV10 and 11 in the LDA) in the others, with PBEsol's between the rest. Optical permittivities and Born charges are by perturbation theory, which VASP doesn't have for meta-GGAs. So each permittivity that is labelled r²SCAN+rVV10 has that functional's structure and forces, but PBEsol's optical part and Born charges on that structure. For fields of 1 MV/cm, the atoms are relaxed at fixed strain under the field's forces on their zero-field Born charges, with the symmetry that the field leaves. Gaps are on a finer mesh through Γ. A hybrid's is for the r²SCAN+rVV10 structure, as PBEsol's gap there plus the hybrid's change from it on a coarse mesh. The dielectric-dependent hybrid is PBE0 with its share of exact exchange set to 1 over PBEsol's mean optical permittivity there.", "definitions": "Permittivities are relative and at fixed strain, for one domain with classical ions at 0 K, and have no part from moving walls, hopping defects or carriers. a, b and c are the conventional axes of the ideal rutile structure, as this cell deforms them. Where it shears them, values along a, b and c are along the three perpendicular directions that lie nearest to them. A mean is a third of the trace. A numerical range is for every force constant being 0.1 eV/Å² stiffer or softer, and a permittivity is given as over a value where a direction that carries a dipole is too flat to resolve. The permittivity between two fields is the change in electric displacement over the change in field, each applied to the relaxed cell. An axis's soft mode is the lowest transverse vibration that gives at least a tenth of the ions' permittivity along it, or else the one that gives most. Where several give about a tenth, a slight change in the forces can change which that is. Even with no strain, a film's plane can split equal vibrations, and so their share. A negative frequency is an imaginary one. A polar distortion is one that allows a polarisation which the ions on their ideal sites wouldn't, and may be only a dopant's off-centring. Shifts are from the nearest ideal sites, less the anions' mean shift. Their polarisation has no part from the electrons, and includes that of the atoms that move around a dopant or vacancy, which isn't ferroelectricity. Space groups hold within 0.012 Å, and coordinations are Hoppe's effective ones. A cell's framework is the bonds of the cations on Ti's sites, up to 1.3 times each one's mean length. The cell counts as its phase while it keeps most of the ideal framework's bonds, gains few others, and keeps roughly its shape, so it may be tilted, distorted, or rebuilt around a dopant.", "known_errors": ["Against measurements, where the first method is judged by marks that were set beforehand. In these checks alone, a cell with any polar distortion counts as having a 1/ε of 0, since none of the measured crystals is ferroelectric.", "1/ε of rutile, anatase, SnO₂ and GeO₂ at room temperature, in r²SCAN+rVV10, PBEsol and the LDA: 7 values are off by a mean 27%, 31% and 21%, or with signs −23%, −31% and −19% (mark 20%). That misses.", "1/ε of rutile, titanates and BaZrO₃ under 50 K, in r²SCAN+rVV10, PBEsol and the LDA: 6 values are off by a mean 32%, 49% and 31%, or with signs −27%, −49% and −2.7% (mark 20%). That misses.", "1/ε between undoped oxides or their axes, in r²SCAN+rVV10, PBEsol and the LDA: 20 changes are off by 23%, 24% and 26% of their mean size (mark 50%); the sign is right in 20, 20 and 20 of 20 (mark 80%). That passes. Scored again afterwards, with each polar cell's own permittivity: 20 changes are off by 24%, 26% and 26% of their mean size; the sign is right in 20, 19 and 20 of 20.", "1/ε with doping or alloying, in rutile, perovskites and MgO, where Al in rutile has only a sign, in r²SCAN+rVV10, PBEsol and the LDA: 7 changes are off by 132%, 122% and 136% of their mean size (mark 50%); the sign is right in 8, 5 and 7 of 10 (mark 80%). That misses. Scored again afterwards, with each polar cell's own permittivity: 7 changes are off by 62%, 72% and 63% of their mean size; the sign is right in 8, 6 and 7 of 10.", "Anatase's soft mode under strain, with no measurement on strained rutile, in r²SCAN+rVV10, PBEsol and the LDA: 3 changes are off by 113%, 121% and 62% of their mean size (mark 50%); the sign is right in 3, 3 and 3 of 3 (mark 100%). That misses.", "SrTiO₃'s permittivity between ±1 MV/cm at room temperature, from a fit that is probably extrapolated, and which of two directions in rutile a field lowers more, in r²SCAN+rVV10, PBEsol and the LDA: 1 value is off by 39%, 54% and 17%, or with signs 39%, 54% and 17% (mark 30%); the sign is right in 1, 1 and 1 of 1 (mark 100%). That misses.", "Undoped oxides' soft modes at room temperature, in r²SCAN+rVV10, PBEsol and the LDA: 11 values are off by a mean 17%, 27% and 15%, or with signs −14%, −27% and −9% (mark 15%). That misses.", "Lattice constants from rutile to RuO₂, IrO₂ and SnO₂, in r²SCAN+rVV10, PBEsol and the LDA: 6 changes are off by 10%, 17% and 16% of their mean size (mark 20%); the sign is right in 6, 6 and 6 of 6 (mark 100%). That passes.", "Undoped oxides' lattice constants at room temperature, in r²SCAN+rVV10, PBEsol and the LDA: 12 values are off by a mean 0.2%, 0.3% and 1.2%, or with signs −0.2%, −0.3% and −1.2% (mark 0.5%). That passes.", "Undoped oxides' optical permittivity, which for the first method is PBEsol's on its structure, in r²SCAN+rVV10, PBEsol and the LDA: 7 values are off by a mean 15%, 16% and 15%, or with signs 15%, 16% and 15% (mark 10%). That misses.", "Undoped oxides' gaps, mostly optical ones, in HSE06, the dielectric-dependent hybrid, r²SCAN+rVV10, PBEsol and the LDA: 18 values are off by a mean 8%, 6%, 29%, 42% and 40%, or with signs −2.6%, 3.0%, −29%, −42% and −40% (mark 10%); 11 changes are off by 38%, 20%, 38%, 48% and 43% of their mean size (mark 50%); the sign is right in 10, 11, 10, 9 and 10 of 11 (mark 80%). That passes.", "Undoped rutile TiO₂ is much too soft here. Its permittivity in r²SCAN+rVV10 is about 270 along a and 440 along c, against a measured 90 and 167 at room temperature, and 115 and 251 at 4 K (Samara and Peercy). So it probably turns polar too readily with strain or dopants. In PBEsol even the stress-free crystal distorts, by its vibration at (½, ½, ¼), which the real one doesn't.", "A ferroelectric cell's permittivity is that of one frozen domain. So a dopant or strain that makes it more polar can lower it here, and yet raise it at room temperature, by bringing the Curie point nearer. No such permittivity has a check against measurements.", "A finer k-mesh moved a soft mode's force constant by up to 0.1 eV/Å² in rutile, anatase and SrTiO₃, which is about 3% of a permittivity of 100, and 30% of one of 1,000. Equivalent axes can differ by as much. Four cases were repeated whole on finer meshes, which moved their gaps by under 1%.", "In the first 63 repeats in Quantum ESPRESSO, with other potentials, PBEsol's 1/ε differed by a median 3%. Soft crystals differed more: KTaO₃'s permittivity was about 330 here and 2,500 there, and BaO's 109 and 75.", "A doped cell is one arrangement, and not an average over them. So the arrangement, and the cell's shape, can decide the sign of a change, and of a trend with the share.", "The learned potential slightly favours polar forms. Of the first 135 cells that were searched again from another seed, two ended lower, by 1 and 4 meV per formula unit. "], "static_permittivity_normal_to_the_film": {"r²SCAN+rVV10": 58.8, "PBEsol": 67.0, "LDA": 58.6}, "static_permittivity_along_a_b_c": {"r²SCAN+rVV10": [29.4, 29.4, 67.2], "PBEsol": [29.2, 29.1, 77.7], "LDA": [31.3, 31.3, 67.0]}, "mean_static_permittivity": {"r²SCAN+rVV10": 42.0, "PBEsol": 45.3, "LDA": 43.2}, "principal_static_permittivities": {"r²SCAN+rVV10": [28.0, 30.2, 67.8], "PBEsol": [28.2, 29.4, 78.4], "LDA": [27.8, 34.4, 67.4]}, "optical_permittivity_along_a_b_c": {"PBEsol on the r²SCAN+rVV10 structure": [5.57, 5.58, 6.51], "PBEsol": [5.5, 5.51, 6.46], "LDA": [5.63, 5.63, 6.55]}, "normal to the film": {"static_permittivity's_numerical_range": {"r²SCAN+rVV10": [57.5, 60.1], "PBEsol": [65.3, 68.9], "LDA": [57.4, 59.9]}, "permittivity_between_fields_of_±1_MV_per_cm": {"r²SCAN+rVV10": 58.1, "PBEsol": 65.8, "LDA": 58.0}, "polarisation_gained_in_each_field_uC_per_cm2": {"r²SCAN+rVV10": [4.95, 5.16], "PBEsol": [5.52, 5.96], "LDA": [4.96, 5.13]}, "energy_stored_in_each_field_J_per_cm3": {"r²SCAN+rVV10": [2.42, 2.56], "PBEsol": [2.68, 2.97], "LDA": [2.44, 2.56]}}, "soft_mode_along_a_b_c_per_cm": {"r²SCAN+rVV10": [275, 275, 131], "PBEsol": [264, 264, 129], "LDA": [272, 272, 126]}, "its_share_of_the_ions'_permittivity": {"r²SCAN+rVV10": [0.15, 0.15, 0.22], "PBEsol": [0.16, 0.17, 0.41], "LDA": [0.11, 0.11, 0.13]}, "the_cell's_lowest_and_highest_optical_vibration_per_cm": {"PBEsol": [93, 851]}, "gap_eV": {"r²SCAN+rVV10": 2.57, "PBEsol": 2.17, "LDA": 2.14, "HSE06": 3.8, "dielectric-dependent hybrid": 3.78}, "dielectric-dependent_hybrid's_share_of_exact_exchange": 0.17, "space_group": {"r²SCAN+rVV10": "Cm, whose arrangement is itself polar", "PBEsol": "Cm, whose arrangement is itself polar", "LDA": "Cm, whose arrangement is itself polar"}, "a_b_c_A": {"r²SCAN+rVV10": [4.534, 4.534, 2.954], "PBEsol": [4.549, 4.549, 2.948], "LDA": [4.504, 4.504, 2.927]}, "angles_deg": {"r²SCAN+rVV10": [89.6, 89.6, 88.3], "PBEsol": [89.6, 89.6, 88.1], "LDA": [89.6, 89.6, 88.3]}, "volume_per_formula_unit_A3": {"r²SCAN+rVV10": 30.35, "PBEsol": 30.48, "LDA": 29.68}, "mean_polar_shift_of_Ti_along_a_b_c_A": {"r²SCAN+rVV10": [-0.038, -0.038, 0.042], "PBEsol": [-0.043, -0.043, 0.045], "LDA": [-0.033, -0.033, 0.041]}, "polarisation_of_the_ions'_shifts_by_formal_charges_uC_per_cm2": {"r²SCAN+rVV10": 12.4, "PBEsol": 13.7, "LDA": 11.5}, "as_a_film": {"normal_along_a_b_c": [0.54, -0.01, 0.84], "mean_stress_in_the_plane_GPa": {"r²SCAN+rVV10": 0.0, "PBEsol": 0.0, "LDA": 0.0}, "energy_over_the_stress-free_cell_meV_per_formula_unit": {"r²SCAN+rVV10": 0.0, "PBEsol": 0.0, "LDA": 0.0}}, "what_explains_them_in_r²SCAN+rVV10": {"by_element": {"Al": {"mean_bond_A": 1.873, "shortest_bond_A": 1.781, "coordination": 5.4, "largest_shift_A": 0.29, "mean_PBEsol_born_charge_along_a_b_c_e": [3.45, 3.45, 3.51]}, "Ti": {"mean_bond_A": 1.927, "shortest_bond_A": 1.75, "coordination": 5.4, "largest_shift_A": 0.44, "mean_PBEsol_born_charge_along_a_b_c_e": [5.19, 5.19, 6.38]}, "O": {"largest_shift_A": 0.28, "mean_PBEsol_born_charge_along_a_b_c_e": [-2.54, -2.54, -3.02]}}, "framework's_bonds": {"ideal": 45, "lost": 0, "new": 0}, "cations_on_the_sites_beside_each_anion_vacancy": ["Al Ti Ti"], "valence_edge": {"over_the_mean_potential_at_the_oxygen_cores_eV": 122.69, "elements'_shares": {"O": 0.98}}, "conduction_edge": {"over_the_mean_potential_at_the_oxygen_cores_eV": 125.25, "elements'_shares": {"Ti": 0.89, "O": 0.09}}}, "changes": {"from": "rutile TiO₂ with 2 Al for Ti and 1 O vacancy in 8 formula units, in the lowest arrangement found, stress-free", "1000 over the mean static permittivity": {"r²SCAN+rVV10": 0.0, "PBEsol": 0.0, "LDA": 0.0, "methods_agree_on_the_sign": "too close to tell"}, "the gap, in eV": {"r²SCAN+rVV10": 0.0, "PBEsol": 0.0, "LDA": 0.0, "HSE06": 0.0, "dielectric-dependent hybrid": 0.0, "methods_agree_on_the_sign": "too close to tell"}}, "r²SCAN+rVV10_structure": {"cell_A": [[4.602, 4.602, 0.034], [4.466, -4.466, 0.0], [-4.556, -0.09, -5.925]], "fractional_positions": {"Al": "0.3691 0.8675 0.7351; 0.8748 0.3955 0.7910", "Ti": "0.1054 0.6315 0.2630; 0.3232 0.2530 0.5059; 0.5830 0.1016 0.2031; 0.9818 0.9974 0.9949; 0.7376 0.7520 0.5040; 0.4699 0.4954 0.9908", "O": "0.3696 0.1731 0.7386; 0.3696 0.5655 0.7386; 0.0563 0.7527 0.5055; 0.4505 0.7524 0.5049; 0.1340 0.3209 0.2607; 0.1340 0.9398 0.2607; 0.1909 0.4987 0.9975; 0.8811 0.0817 0.7556; 0.8811 0.6739 0.7556; 0.6064 0.2557 0.5114; 0.6283 0.4251 0.2525; 0.2930 0.9895 0.9789; 0.6850 0.9934 0.9868; 0.6283 0.8274 0.2525; 0.8019 0.5062 0.0124"}}, "run_times": ["a search with the learned potential PET-MAD, 2 runs (23 atoms): 76 to 105 s each on 16 vCPUs (AMD EPYC, Intel Xeon).", "a search with the learned potential PET-MAD (23 atoms): 110 s on 32 vCPUs (Intel Xeon).", "PBEsol relaxation in VASP, 10 runs (23 atoms): 110 to 295 s each on 16 vCPUs (AMD EPYC, Intel Xeon).", "PBEsol forces on displaced atoms in VASP, 16 runs (23 atoms): 614 to 1,400 s each on 16 vCPUs (AMD EPYC, Intel Xeon).", "r²SCAN+rVV10 relaxation in VASP, 2 runs (23 atoms): 746 to 969 s each on 16 vCPUs (AMD EPYC, Intel Xeon).", "PBEsol permittivity and Born charges by perturbation theory in VASP, 3 runs (23 atoms): 690 to 1,410 s each on 16 vCPUs (AMD EPYC).", "r²SCAN+rVV10 forces on displaced atoms in VASP, 11 runs (23 atoms): 332 to 843 s each on 16 vCPUs (AMD EPYC, Intel Xeon).", "r²SCAN+rVV10 relaxation under constant forces in VASP, 2 runs (23 atoms): 873 to 1,401 s each on 16 vCPUs (AMD EPYC, Intel Xeon).", "r²SCAN+rVV10 levels on a fine mesh in VASP (23 atoms): 524 s on 16 vCPUs (AMD EPYC).", "PBEsol relaxation under constant forces in VASP, 2 runs (23 atoms): 138 to 237 s each on 16 vCPUs (AMD EPYC, Intel Xeon).", "PBEsol levels on a fine mesh in VASP, 3 runs (23 atoms): 253 to 267 s each on 16 vCPUs (AMD EPYC).", "LDA relaxation in VASP, 2 runs (23 atoms): 195 to 231 s each on 16 vCPUs (AMD EPYC, Intel Xeon).", "LDA forces on displaced atoms in VASP, 5 runs (23 atoms): 158 to 824 s each on 16 vCPUs (AMD EPYC, Intel Xeon).", "LDA permittivity and Born charges by perturbation theory in VASP (23 atoms): 702 s on 16 vCPUs (AMD EPYC).", "LDA relaxation under constant forces in VASP, 2 runs (23 atoms): 185 to 205 s each on 16 vCPUs (AMD EPYC).", "LDA levels on a fine mesh in VASP (23 atoms): 204 s on 16 vCPUs (AMD EPYC).", "HSE06 single point in VASP, 2 runs (23 atoms): 455 to 569 s each on 32 vCPUs (AMD EPYC).", "dielectric-dependent hybrid single point in VASP (23 atoms): 603 s on 32 vCPUs (AMD EPYC)."]}